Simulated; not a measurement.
{"formula": "SrIrPdIn2", "space_group": "P4/nmm", "property": "Bader charges", "method": {"name": "r²SCAN, with Bader's analysis of the density", "program": "our DFT code", "known_error": "In our tests on over 100 crystals, our DFT code's and VASP's mean charges of an element differed by 0.01 e in the median, and by about 0.3 e at most, in perchlorates, where our DFT code's match a calculation with all the electrons."}, "notes": ["Sites are numbered by element in the order of the structure's list, and are given only where an element's atoms differ by 0.05 e or more.", "A Bader charge is not an oxidation state: in a salt it's usually smaller, and in an alloy it also counts how the atoms share the space.", "Our own script averages the atoms' charges, and gives any maximum of the density on a bond between two like atoms of a non-metal or metalloid to those atoms.", "Electrons between the atoms, as in an electride, count as an atom's unless the density has a maximum there.", "The values leave out spin–orbit coupling."], "structure": {"origin_choice": 2, "cell": {"a": 4.579, "c": 10.936}, "sites": [["Sr", "2c", 0.25, 0.25, 0.249], ["Ir", "2c", 0.25, 0.25, 0.6336], ["Pd", "2a", 0.75, 0.25, 0], ["In", "2b", 0.75, 0.25, 0.5], ["In", "2c", 0.25, 0.25, 0.8739]], "relaxed_in": "r²SCAN", "starting_structure": "a calculated one from the Open Quantum Materials Database"}, "values": {"mean_charges_e": {"Sr": 1.44, "Ir": -1.47, "Pd": -0.75, "In": 0.39}, "charges_of_unlike_sites_e": {"In1": 0.47, "In2": 0.3}, "mean_basin_volumes_Å3": {"Sr": 19.4, "Ir": 29.9, "Pd": 23.9, "In": 20.7}}, "ground_state": {"method": "r²SCAN", "program": "our DFT code", "energy_above_hull_meV_per_atom": 39, "magnetic_order": "none"}, "run_times": {"this_property": ["Our DFT code, r²SCAN single point with Bader charges (10 atoms, 384 k-points): 26 s on 4 vCPUs (AMD EPYC)."]}}